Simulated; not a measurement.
{"formula": "AgIn5Ga4", "space_group": "P4/mmm", "property": "relaxed structure and formation energy", "method": {"name": "r²SCAN", "program": "dft", "known_error": "On alloys and other crystals with few anions or none in our tests, it missed measured formation enthalpies by 0.05 eV per atom and volumes by 1.5% on average. Its competing phases and elements may have used any of our builds. Put on one zero, their energies agreed within 0.13 meV per atom in nine of ten, but about one magnetic run in fifty ended in another state."}, "notes": ["A learned potential took the relaxation's first steps, and DFT finished it. No distortion of lower symmetry was looked for, except any that an order of spins or orbitals brings, so the crystal may be unstable against one.", "The hull is built from a list of measured and predicted phases of these elements, in the same method. Most of those were relaxed by a learned potential and then loosely by DFT, which in a few left the potential's cell as it was.", "In our tests the cohesive energies of 22 transition metals missed by 0.4 eV per atom on average, and a compound carries its elements' errors in proportion.", "The states at the Fermi level are averaged over about 0.1 eV.", "A label such as In1 counts that element's sites, in the structure's order.", "The formation energy is relative to fcc Ag, tetragonal In and α-Ga.", "Our list of phases has no other structure of this formula, so none was compared."], "values": {"formation_energy_eV_per_atom": 0.087, "energy_above_hull_meV_per_atom": 107, "cohesive_energy_eV_per_atom": 2.53, "band_gap_eV": 0.0, "states_at_fermi_level_per_eV_per_atom": 0.42, "unenhanced_sommerfeld_coefficient_mJ_per_K2_per_mol_of_atoms": 0.99, "density_g_per_cm3": 7.32, "volume_Å3_per_atom": 21.81, "magnetic_order": "none", "dimensions_of_bonding": 3, "is_polar": false, "nearest_neighbours_Å": {"Ag–In": 3.04, "In–Ga": 3.12}, "neighbours": {"Ag": "8 In at 3.04 Å and 4 Ag at 3.17 Å [cuboctahedron]", "In1": "8 Ga at 3.14 Å and 4 In at 3.17 Å [cuboctahedron]", "In2": "4 Ag at 3.04 Å, 4 Ga at 3.14 Å and 4 In at 3.17 Å [cuboctahedron]", "In3": "8 Ga (4 at 3.12 and 4 at 3.15 Å) and 4 In at 3.17 Å [cuboctahedron]", "Ga1": "8 In (4 at 3.14 and 4 at 3.15 Å) and 4 Ga at 3.17 Å [cuboctahedron]", "Ga2": "8 In (4 at 3.12 and 4 at 3.14 Å) and 4 Ga at 3.17 Å [cuboctahedron]"}, "lowest_mixture_of_other_formulas": [{"formula": "Ag3In8Ga", "space_group": "Pm-3m", "share_of_atoms": 0.4, "formation_energy_eV_per_atom": -0.05, "structure_is_from": "Alexandria"}, {"formula": "Ga", "share_of_atoms": 0.367}, {"formula": "In", "share_of_atoms": 0.233}], "energy_above_that_mixture_meV_per_atom": 107}, "structure": {"cell": {"a": 3.173, "c": 21.663}, "sites": [["Ag", "1a", 0, 0, 0], ["In", "1d", 0.5, 0.5, 0.5], ["In", "2h", 0.5, 0.5, 0.0944], ["In", "2h", 0.5, 0.5, 0.2981], ["Ga", "2g", 0, 0, 0.1957], ["Ga", "2g", 0, 0, 0.3984]], "relaxed_in": "r²SCAN", "before_relaxation": {"source": "a calculated one from the Alexandria database", "space_group": "P4/mmm", "cell": {"a": 3.239, "c": 21.832}, "sites": [["Ag", "1a", 0, 0, 0], ["In", "1d", 0.5, 0.5, 0.5], ["In", "2h", 0.5, 0.5, 0.0926], ["In", "2h", 0.5, 0.5, 0.2963], ["Ga", "2g", 0, 0, 0.195], ["Ga", "2g", 0, 0, 0.3967]]}}, "notes_on_the_results": {"notes": ["No moments survive from a start with parallel spins."]}, "run_times": {"relaxation_and_ground_state": ["The learned potential PET-MAD, first guess at the structure, which DFT may not use (10 atoms): 11 s on 4 vCPUs (Intel Xeon).", "r²SCAN single point, 3 runs (10 atoms): from 11 s (50 k-points, spin-polarised) to 19 s (144 k-points, spin-polarised, light settings) on 4 vCPUs (AMD EPYC), summing to 43 s.", "r²SCAN relaxation, 2 runs (10 atoms): 10 s (196 k-points, 5 steps) and 19 s (484 k-points, 8 steps) on 16 vCPUs (AMD EPYC).", "r²SCAN single point with band energies (10 atoms, 196 k-points, bands at 120 k-points): 13 s on 16 vCPUs (AMD EPYC).", "Together these used 15 vCPU-minutes."]}}